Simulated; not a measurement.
{"formula": "BaAu2F12", "space_group": "P-43m", "property": "band gap", "method": {"name": "HSE06, without phonons or spin–orbit coupling, but for the values that name the coupling", "program": "dft", "known_error": "In our one test on a compound with trivalent Cu, Ag or Au, the mixed-valent AgO, HSE06's gap was a few tenths of an eV narrower than the measured one, though it often overstates other metals' gaps between d levels."}, "notes": ["If this gap lies between the filled and the empty d levels of Au, excitations within that shell can absorb light far below it.", "The change that spin–orbit coupling makes to the gap is from HSE06 made self-consistent with it.", "HSE06's band edges weren't searched for again with the coupling, so its gap with that may really be narrower.", "The remaining notes are on the crystal's structure and ground state.", "A real form can lie above another if it is made at high pressure or temperature. DFT can also misrank two forms, as r²SCAN puts rutile above anatase, and hcp Co above bcc."], "caution": "The crystal's structure or ground state is in some doubt; see the notes after the results.", "structure": {"cell": {"a": 10.267}, "sites": [["Ba", "1a", 0, 0, 0], ["Ba", "3d", 0.5, 0, 0], ["Au", "4e", 0.2141, 0.2141, 0.2141], ["Au", "4e", 0.7164, 0.7164, 0.7164], ["F", "12i", 0.0858, 0.0858, 0.2654], ["F", "12i", 0.1578, 0.1578, 0.6496], ["F", "12i", 0.3356, 0.3356, 0.1507], ["F", "12i", 0.4049, 0.4049, 0.7804]], "relaxed_in": "r²SCAN", "starting_structure": "a measured one from the Crystallography Open Database"}, "values": {"band_gap_eV": 3.58, "gap_type": "direct", "valence_top_at": "Γ", "conduction_bottom_at": "Γ", "least_direct_gap_eV": 3.58, "band_gap_with_spin_orbit_eV": 3.4, "least_direct_gap_with_spin_orbit_eV": 3.4}, "ground_state": {"method": "r²SCAN", "program": "dft", "energy_above_hull_meV_per_atom": 39, "band_gap_eV": 1.95, "band_gap_with_spin_orbit_eV": 1.77, "magnetic_order": "none"}, "notes_on_the_results": {"notes": ["The valence bands are as high at X, to within 0.01 eV.", "In hindsight, the test on AgO probably shows no error of HSE06's.", "The remaining notes are on the crystal's structure and ground state.", "The crystal's relaxation moved far from the starting structure.", "Its volume ends 12% larger than in the measured structure from which it began, which is beyond the usual error.", "The crystal lies 39 meV per atom above another structure of this formula, one built by analogy with a form of BaSb₂F₁₂, in space group P1.", "The ground state's band edges weren't searched for again with spin–orbit coupling, so its gap with that may be too wide."]}, "run_times": {"this_property": ["HSE06 single point (60 atoms, 2×2×2 k-mesh): 34 s on 32 vCPUs (AMD EPYC).", "HSE06 single point with band energies (60 atoms, 4 k-points, bands at 2 k-points): 54 s on 32 vCPUs (AMD EPYC).", "HSE06+SOC single point with band energies (60 atoms, 4 k-points, bands at 2 k-points): 9.2 min on 32 vCPUs (AMD EPYC).", "Together these used 5.7 vCPU-hours."]}}